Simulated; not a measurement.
{"formula": "Ba2GeSbSe5", "space_group": "Cmc2_1", "property": "band gap", "method": {"name": "HSE06, without phonons or spin–orbit coupling, but for the values that name the coupling", "program": "dft", "known_error": "In our tests HSE06 closed several narrow gaps, of up to 0.3 eV, and an optical one of 0.75 eV. A zero can also be false where the real crystal has a lower symmetry."}, "notes": ["The calculation keeps the crystal's symmetry, so it could miss a gap that needs orbitals or charges to order, or atoms to pair."], "structure": {"cell": {"a": 4.519, "b": 18.369, "c": 12.789}, "sites": [["Ba", "4a", 0, 0.1155, 0], ["Ba", "4a", 0, 0.126, 0.3663], ["Ge", "4a", 0, 0.4493, 0.2573], ["Sb", "4a", 0, 0.2066, 0.6594], ["Se", "4a", 0, 0.0282, 0.6827], ["Se", "4a", 0, 0.292, 0.0196], ["Se", "4a", 0, 0.3194, 0.3152], ["Se", "4a", 0, 0.3474, 0.6823], ["Se", "4a", 0, 0.4956, 0.9276]], "relaxed_in": "r²SCAN+rVV10", "starting_structure": "a calculated one from the Alexandria database"}, "values": {"band_gap_eV": 0.0, "band_gap_with_spin_orbit_eV": 0.0}, "ground_state": {"method": "r²SCAN+rVV10", "program": "dft", "energy_above_hull_meV_per_atom": 36, "band_gap_eV": 0.0, "band_gap_with_spin_orbit_eV": 0.0, "magnetic_order": "none"}, "notes_on_the_results": {"notes": ["When HSE06 is made self-consistent with spin–orbit coupling, there is still no gap."]}, "run_times": {"this_property": ["HSE06 single point with band energies (18 atoms, 48 k-points, bands at 3 k-points): 59 s on 32 vCPUs (Intel Xeon).", "r²SCAN+SOC single point with band energies (18 atoms, 81 k-points, with a search for the band edges over many further k-points): 2.3 min on 16 vCPUs (Intel Xeon).", "HSE06+SOC single point with band energies (18 atoms, 48 k-points, bands at 2 k-points): 49 min on 8 vCPUs (Intel Xeon).", "r²SCAN single point (18 atoms, 20 k-points): 27 s on 4 vCPUs (Intel Xeon).", "r²SCAN single point (18 atoms, 180 k-points): 15 s on 16 vCPUs (AMD EPYC).", "r²SCAN single point with band energies (18 atoms, 120 k-points, bands at 99 k-points): 27 s on 16 vCPUs (AMD EPYC).", "Together these used 7.9 vCPU-hours."]}}